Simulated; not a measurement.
{"formula": "AuBr2Cl", "space_group": "P2_1/c", "property": "Bader charges", "method": {"name": "r²SCAN+rVV10, with Bader's analysis of the density", "program": "our DFT code", "known_error": "In our tests on over 100 crystals, our DFT code's and VASP's mean charges of an element differed by 0.01 e in the median, and by about 0.3 e at most, in perchlorates, where our DFT code's match a calculation with all the electrons."}, "notes": ["Sites are numbered by element in the order of the structure's list, and are given only where an element's atoms differ by 0.05 e or more.", "A Bader charge is not an oxidation state: in a salt it's usually smaller, and in an alloy it also counts how the atoms share the space.", "Our own script averages the atoms' charges, and gives any maximum of the density on a bond between two like atoms of a non-metal or metalloid to those atoms.", "The values leave out spin–orbit coupling."], "caution": "The crystal's structure or ground state is in some doubt; see the notes after the results.", "values": {"mean_charges_e": {"Au": 0.64, "Br": -0.14, "Cl": -0.36}, "charges_of_unlike_sites_e": {"Br1": -0.08, "Br2": -0.2}, "mean_basin_volumes_Å3": {"Au": 20.3, "Br": 33.1, "Cl": 30.0}}, "structure": {"cell": {"a": 6.303, "b": 6.347, "c": 12.411, "beta": 110.11}, "sites": [["Au", "4e", 0.1678, 0.0246, 0.4091], ["Br", "4e", 0.1177, 0.2284, 0.5687], ["Br", "4e", 0.4346, 0.2152, 0.8936], ["Cl", "4e", 0.2229, 0.6708, 0.7664]], "relaxed_in": "r²SCAN+rVV10", "starting_structure": "a calculated one from the Open Quantum Materials Database"}, "ground_state": {"method": "r²SCAN+rVV10", "program": "our DFT code", "energy_above_hull_meV_per_atom": 8, "magnetic_order": "none"}, "notes_on_the_results": {"notes": ["The remaining notes are on the crystal's structure and ground state.", "The crystal's relaxation moved far from the starting structure.", "In our tests on crystals of molecules, so narrow a gap in r²SCAN+rVV10 was typically 25 to 40% narrower than HSE06's."]}, "run_times": {"this_property": ["Our DFT code, r²SCAN+rVV10 single point with Bader charges (16 atoms, 90 k-points): 9 s on 16 vCPUs (AMD EPYC)."]}}